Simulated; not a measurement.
{"formula": "Sr3SiO", "space_group": "Pnma", "property": "point defect", "of": {"defect": "interstitial O"}, "method": {"name": "r²SCAN+rVV10 supercell at one k-point, searched from several starting structures in PBEsol, corrected for its size, and set against HSE06's band edges", "program": "VASP 6.6.1, with our DFT code for the band edges and the permittivity, and pydefect 0.10.1 for the correction", "known_error": "This sort of defect wasn't checked systematically, but donors' levels deeper than 0.1 eV were 0.4 eV from measured ones on average, and anion vacancies' 0.6 eV; formation energies were 0.5 eV off for Schottky and Frenkel pairs, nearly all in halides, and a like calculation of neutral oxygen vacancies was 0.8 eV off."}, "notes": ["Charges from 0 to −2 were calculated, in a supercell of 60 atoms whose images lie 10.0 Å apart. There, at one mean-value k-point, away from Γ, VASP relaxed eight defect structures with PBEsol, and then, with r²SCAN+rVV10, the best at each charge that the defect held. A relaxation stops, often at its first step in the second functional, once it is predicted to gain under 4 meV more in the first or 8 meV in the second, and that gain is counted. One that runs out of steps may have up to 50 meV left. The size correction (after Kumagai and Oba) uses a static permittivity of 24 to 28 by axis, from our DFT code's perturbation theory with r²SCAN. That functional gives this crystal a direct gap of only 0.50 eV, so the permittivity is a rough one, from a coarse k-mesh that avoids the points of high symmetry.", "O₂ is taken as no richer than at 1000 K and 1 bar, and all else is at 0 K.", "Only its likeliest places were calculated, so a lower one may have been missed. Only the nearest neighbours are listed, so longer bonds may be left out."], "caution": "The crystal's structure or ground state is in some doubt; see the notes after the results.", "structure": {"cell": {"a": 7.099, "b": 10.046, "c": 7.103}, "sites": [["Sr", "4c", 0.0069, 0.25, 0.0559], ["Sr", "8d", 0.2237, 0.0289, 0.7234], ["Si", "4c", 0.4811, 0.25, -0.0042], ["O", "4a", 0, 0, 0]], "relaxed_in": "r²SCAN+rVV10", "starting_structure": "a measured one from the Crystallography Open Database"}, "values": {"host_band_gap_eV": 0.7, "stable_charges": [0], "further_charges_may_be_stable": true, "transition_levels": [], "formation_energy_with_fermi_level_at_valence_band_top_eV": {"0": 1.15}, "formation_energy_with_fermi_level_in_mid_gap_eV": 1.15, "growth_for_these_energies": {"favours_the_defect": "most", "chemical_potentials_from_elements_at_0_K_eV": {"O": -5.66}, "in_equilibrium_with": ["solid SrO from the Materials Project", "solid SrSi from the Materials Project"]}, "opposite_growth": {"chemical_potentials_from_elements_at_0_K_eV": {"O": -6.2}, "in_equilibrium_with": ["elemental Sr", "solid Sr₂Si from the Materials Project"], "adds_to_formation_energy_eV": 0.54}}, "ground_state": {"method": "r²SCAN+rVV10", "program": "our DFT code", "energy_above_hull_meV_per_atom": 0, "magnetic_order": "none"}, "notes_on_the_results": {"notes": ["Aligned by the mean electrostatic potential, HSE06's valence-band top lies 0.18 eV below r²SCAN+rVV10's, and its conduction-band bottom 0.06 eV above r²SCAN+rVV10's, whose gap is 0.47 eV with the supercell's settings. Unless it is said below, a deep level stays put while those edges move, so its depth changes by that edge's shift.", "The defect is neutral at every Fermi level, with no level in the gap.", "At a charge of 0, it has 1 Si at 1.80 Å.", "From its element at 0 K, whatever else that would form, it costs 5.66 eV less.", "No run was made at a positive charge, since the search stops where PBEsol shows no level of the defect's own for more holes, so such a state isn't ruled out.", "The remaining notes are on the crystal's structure and ground state.", "In r²SCAN+rVV10, a gap as narrow as this crystal's is often half the real one, or less."]}, "run_times": {"this_property": ["Our DFT code, r²SCAN single point, 2 runs (20 atoms): 13 s (24 k-points) and 24 s (72 k-points) on 4 vCPUs (AMD EPYC).", "Our DFT code, r²SCAN single point with band energies (20 atoms, 54 k-points, bands at 74 k-points): 15 s on 16 vCPUs (AMD EPYC).", "Our DFT code, r²SCAN single point with band energies, 2 runs (20 atoms): 17 s (54 k-points, bands at 5 k-points) and 17 s (32 k-points, bands at 4 k-points) on 4 vCPUs (AMD EPYC).", "Our DFT code, HSE06 single point (20 atoms, 32 k-points): 62 s on 32 vCPUs (AMD EPYC).", "Our DFT code, r²SCAN DFPT permittivity and Born charges with their ground state (20 atoms, 3×3×3 k-mesh): 3.2 min on 16 vCPUs (AMD EPYC).", "Our DFT code, r²SCAN DFPT Γ-point phonons with their ground state (20 atoms, 3×3×3 k-mesh): 28 min on 16 vCPUs (AMD EPYC).", "pydefect, finite-size charge corrections, 3 runs: 2 to 3 s each on 4 vCPUs (AMD EPYC), summing to 7 s.", "Its runs, timed or not, include those on the perfect crystal, and any on an element, but not those behind its hull of competing phases."]}}